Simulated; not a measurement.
{"material": "amorphous As₁₆Te₅₈Se₂₆", "family": "selector and phase-change alloys", "design": {"base": "Te", "second": "Se", "second_percent": 26, "third": "As", "third_percent": 16, "fourth": null, "fourth_percent": 0}, "nominal_atomic_percent": {"As": 16.0, "Se": 26.0, "Te": 58.0}, "method": "One cell of this glass. A learned potential (a NEP) made a melt of about 100 atoms at 1400 K. The DFT code then cooled it on r²SCAN+rVV10's own forces, from 1200 to 300 K at 14 K/ps under 0.3 GPa, at Γ, with large-core PAW datasets, a cutoff of 300 eV, a smearing of 0.15 eV, steps of 10 fs and a loose convergence of the electrons. It then relaxed the atoms and the volume at 0 K, with its usual datasets. One cell's values scatter about the glass's. The load was chosen to bring six trial glasses near their measured densities when a learned potential cooled them. So fast a quench leaves more disorder than a real glass has, and the composition may really crystallise or unmix. The DFT code calculated the cells in r²SCAN+rVV10 at Γ, without spin. A cell counts as relaxed if no force is over 0.15 eV/Å. A learned potential proposes how the ions follow a strain or a field, and directions in which it slides are pinned. That can leave one cell's modulus a fifth too high. The moduli are Voigt's averages, an upper bound. Neighbours are counted within 0.4 Å of the sum of their covalent radii but not across four-membered rings, and their means are over the atoms. The mean bond length averages each kind of bond's median. The formation energy is from the elements' crystals, in the same build and at the same cutoff but on their own k-meshes, with no correction. The electrons' responses are plain r²SCAN's. ε∞ and the Born charges are by perturbation theory, on a shifted 2×2×2 mesh. The spectrum is the DFT code's, of independent electrons on a 2×2×2 mesh, with the empty bands raised by HSE06's shift. Tauc's line is fitted where α is 100,000 to 400,000 per cm. The index is at 1550 nm, from that spectrum alone. The index leaves out the defects' absorption, below the Tauc gap or under 0.25 eV in r²SCAN. From that cut up to the foot of the range of Tauc's fit, or to 0.2 eV above the cut if that is higher, ε₂ is capped by a curve of Tauc's form, (1 − cut/E)², which is scaled to meet the spectrum there, so that ε₂ falls to zero with no step. That shape is a choice. The cut, and the share of ε₂ that the cap keeps, are the whole glass's. A nearly gapless cell's index can be a fifth from the others'.", "check_against_measurements": "None of these values has been checked against measurements.", "atoms_in_the_cell": {"As": 16, "Se": 26, "Te": 58}, "density_g_per_cm3": 5.227, "youngs_modulus_gpa": null, "mean_coordination": 2.28, "mean_bond_length_angstrom": 2.639, "formation_energy_ev_per_atom": 0.073, "static_dielectric_constant": 24.572, "refractive_index": 3.914, "tauc_gap_ev": 0.858, "bulk_modulus_gpa": null, "shear_modulus_gpa": null, "electronic_dielectric_constant": 13.847, "hse06_gap_between_levels_at_gamma_ev": 0.91, "failures": [], "structure_relaxed_by_dft": {"cubic_cell_side_angstrom": 15.014, "positions_angstrom": {"As": [[11.71, 9.232, 8.061], [8.901, 3.209, 2.376], [6.219, 10.467, 0.039], [2.4, 14.041, 3.278], [9.245, 12.555, 8.218], [7.83, 14.425, 3.53], [14.005, 13.971, 12.975], [5.689, 8.05, 12.189], [10.218, 1.862, 5.131], [1.701, 5.86, 11.475], [1.282, 12.689, 10.303], [4.49, 4.853, 6.524], [7.91, 5.263, 6.083], [11.397, 10.82, 1.19], [9.198, 10.94, 13.397], [1.323, 9.228, 11.626]], "Se": [[12.646, 1.376, 2.449], [13.434, 0.248, 7.89], [3.824, 8.927, 5.636], [4.016, 12.414, 2.515], [8.486, 9.631, 0.33], [0.429, 14.754, 11.216], [1.016, 11.451, 12.454], [4.025, 7.986, 13.941], [3.544, 3.564, 8.299], [1.069, 1.804, 5.547], [11.036, 12.23, 14.314], [10.691, 12.752, 10.161], [8.475, 0.31, 5.673], [8.162, 4.29, 0.375], [6.34, 3.509, 5.691], [7.479, 6.831, 13.314], [6.087, 10.395, 12.628], [3.661, 12.437, 10.976], [12.23, 0.479, 12.331], [9.341, 12.524, 3.278], [8.496, 10.29, 8.702], [1.527, 3.568, 10.873], [1.976, 14.755, 8.193], [7.982, 6.6, 3.971], [1.028, 12.875, 4.899], [10.802, 6.656, 5.299]], "Te": [[0.11, 12.289, 1.387], [8.582, 13.461, 11.458], [10.67, 4.148, 12.882], [7.424, 10.718, 3.417], [0.529, 7.888, 7.383], [14.396, 5.615, 3.642], [10.855, 9.2, 12.291], [4.661, 8.948, 3.221], [11.784, 1.993, 14.415], [6.278, 6.319, 7.898], [11.097, 0.732, 8.975], [6.8, 2.124, 14.336], [3.067, 11.941, 0.163], [3.068, 6.698, 9.379], [9.49, 8.658, 6.747], [4.245, 0.101, 4.837], [4.888, 1.551, 2.578], [7.14, 12.961, 0.218], [11.155, 12.367, 6.325], [13.552, 9.612, 0.001], [11.596, 3.752, 2.21], [9.156, 0.699, 1.62], [2.935, 14.533, 14.288], [0.092, 0.043, 0.149], [12.62, 0.766, 4.976], [1.529, 6.935, 4.716], [10.493, 2.991, 7.505], [0.809, 6.443, 0.076], [2.705, 12.692, 6.821], [0.943, 2.658, 3.152], [6.013, 9.581, 7.027], [10.577, 6.781, 1.499], [5.804, 6.493, 2.67], [4.36, 0.797, 8.769], [13.572, 9.42, 6.097], [1.441, 2.695, 13.304], [12.521, 3.886, 10.868], [13.381, 12.674, 7.88], [6.213, 11.967, 5.585], [12.17, 8.001, 3.694], [3.399, 9.507, 10.055], [3.25, 5.475, 13.885], [6.939, 2.57, 9.949], [12.623, 6.86, 14.67], [14.457, 9.424, 9.795], [13.129, 4.43, 5.85], [0.303, 9.359, 2.118], [5.231, 13.085, 9.105], [5.281, 3.095, 12.286], [8.864, 1.245, 11.341], [9.168, 7.132, 11.425], [5.793, 14.355, 13.303], [3.415, 3.883, 3.034], [12.648, 12.516, 2.717], [14.396, 4.019, 14.591], [0.506, 3.814, 7.081], [13.594, 6.535, 10.844], [11.626, 6.756, 8.871]]}}, "notes_on_the_results": {"why_null": "Values of youngs_modulus_gpa, bulk_modulus_gpa and shear_modulus_gpa that aren't known to be sound are left out."}, "run_times": ["melt and quench on a learned NEP in LAMMPS, and an anneal on PET-MAD-S 1.6, of which only 4 hot melts are used here, 6 runs (100 atoms): 1,124 to 1,530 s each on 4 vCPUs (AMD EPYC).", "r²SCAN+rVV10 dynamics in the DFT code, for one of a quench's four stages, 16 runs (100 atoms): 191 to 358 s each on one H100.", "r²SCAN+rVV10 relaxation, 4 runs (100 atoms): 614 to 1,235 s each on 8 vCPUs (Intel Xeon).", "r²SCAN optical spectrum and HSE06 levels in the DFT code, 4 runs (100 atoms): 185 to 362 s each on 16 vCPUs (AMD EPYC, Intel Xeon).", "r²SCAN+rVV10 elastic constants in the DFT code, with the ions' moves proposed by the learned potential PET-MAD-S 1.6, 4 runs (100 atoms): 264 to 507 s each on 16 vCPUs (AMD EPYC, Intel Xeon).", "r²SCAN response to a field in the DFT code, 4 runs (100 atoms): 25 to 37 s each on one H100.", "r²SCAN+rVV10 force constants in the DFT code, along moves proposed by the learned potential PET-MAD-S 1.6, 4 runs (100 atoms): 173 to 341 s each on 16 vCPUs (AMD EPYC, Intel Xeon)."]}